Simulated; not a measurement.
{"formula": "BaMg2Si2O7", "space_group": "C2/c", "property": "surface energy and band edges", "of": {"face": "(1 1 -2)", "termination": "Ba (out of BaO), with Ba at 0.17 Å, O (out of BaO) at 0.49 Å and 4 O at 0.88 Å beneath it as cut"}, "method": {"name": "r²SCAN on a slab, with HSE06 for the band edges that are marked so", "program": "dft", "known_error": "In our tests on ten faces, ionisation energies were on average 0.4 eV off in HSE06 and 0.8 in r²SCAN, and up to 1.1 and 1.7 too low (MgO), and seven faces' affinities 0.3 and 0.4 eV off on average, and up to 0.9 and 1.2; the surface energy is untested."}, "notes": ["The band edges are the crystal's own, and leave out the face's states in the gap.", "The cut isn't flat, but goes round some atoms.", "The slab is bare and stoichiometric. A learned potential (PET-OMat) chose its cut and starting positions, from which r²SCAN relaxed it, with its middle held. A reconstruction may have been missed.", "The remaining notes are on the crystal's structure and ground state.", "The gap in r²SCAN is typically 20 to 30% too narrow, by our tests."], "caution": "Some of these results are doubtful; see the notes after them.", "structure": {"cell": {"a": 7.245, "b": 12.688, "c": 13.755, "beta": 90.21}, "sites": [["Ba", "8f", 0.1996, 0.0179, 0.1204], ["Mg", "4e", 0, 0.2293, 0.25], ["Mg", "4e", 0, 0.7691, 0.25], ["Mg", "8f", 0.0391, 0.235, 0.5095], ["Si", "8f", 0.1762, 0.3957, 0.6207], ["Si", "8f", 0.2142, 0.3729, 0.1337], ["O", "8f", 0.0049, 0.3204, 0.8654], ["O", "8f", 0.0762, 0.2741, 0.1138], ["O", "8f", 0.0911, 0.483, 0.1204], ["O", "8f", 0.1148, 0.1158, 0.9408], ["O", "8f", 0.1704, 0.1151, 0.2957], ["O", "8f", 0.222, 0.1418, 0.7536], ["O", "8f", 0.2514, 0.1394, 0.486]], "relaxed_in": "r²SCAN", "starting_structure": "a measured one from the Crystallography Open Database", "slab": {"atoms": 240, "thickness_A": 23.2, "surface_cell": {"a": 7.31, "b": 18.61, "gamma": 89.6}}}, "values": {"surface_energy_J_per_m2": 1.01, "ionisation_energy_eV": 5.88, "electron_affinity_eV": 0.43, "ionisation_energy_hse06_eV": 6.65, "electron_affinity_hse06_eV": 0.18, "gap_at_face_eV": 4.11, "filled_surface_states_above_valence_top_eV": 0.9, "empty_surface_states_below_conduction_bottom_eV": 0.44, "tensile_surface_stress_averaged_over_directions_N_per_m": -0.4, "outer_atoms_move_out_from_slab_middle_A": {"Ba": -0.33}}, "ground_state": {"method": "r²SCAN", "program": "dft", "energy_above_hull_meV_per_atom": 3, "magnetic_order": "none"}, "notes_on_the_results": {"notes": ["The lowest of the face's empty states lies only 0.87 eV under the vacuum level, and so may reach well outside the face.", "The surface stress isn't converged with thickness: a thinner slab gives -0.6 N/m.", "The cut breaks 11.8 Ba–O (2.72 to 3.17 Å) and 7.4 Mg–O (1.95 to 2.60 Å) bonds per nm², besides 1.5 Ba–O (3.37 Å) contacts, for the two new faces together.", "Another cut of this face gives 1.01 J/m²."]}, "run_times": {"this_property": ["The learned potential PET-OMat, first guess at the structure, which DFT may not use (48 atoms): 16 s on 4 vCPUs (AMD EPYC).", "The learned potential PET-OMat, screening and relaxations of candidate slabs, 5 runs: from 8 s (at most 128 atoms) to 26 min (at most 200 atoms, 9 faces) on 16 vCPUs, summing to 48 min.", "r²SCAN relaxation in a fixed cell, 8 runs (cell with vacuum): from 31 s (48 atoms, 9 k-points, 7 steps) to 3.1 min (240 atoms, 3 k-points, 7 steps) on 16 vCPUs (AMD EPYC), summing to 14 min.", "r²SCAN single point, 12 runs: from 8 s (48 atoms, 4 k-points, cell with vacuum) to 2.9 min (240 atoms, 6 k-points, cell with vacuum) on 16 vCPUs (AMD EPYC), summing to 13 min.", "r²SCAN single point, 3 runs: from 37 s (48 atoms, 36 k-points) to 2.0 min (96 atoms, 6 k-points, cell with vacuum) on 4 vCPUs (AMD EPYC), summing to 3.3 min.", "r²SCAN single point with band energies, 4 runs (cell with vacuum): from 65 s (96 atoms, 9 k-points, bands at 20 k-points) to 5.7 min (240 atoms, 6 k-points, bands at 11 k-points) on 16 vCPUs (AMD EPYC), summing to 15 min.", "r²SCAN single point with band energies, 2 runs (48 atoms, 12 k-points, bands at 1 k-point): 21 to 24 s each on 4 vCPUs (AMD EPYC).", "HSE06 single point (48 atoms, 12 k-points): 28 s on 16 vCPUs (AMD EPYC).", "HSE06 single point, 4 runs (cell with vacuum): from 41 s (48 atoms, 4 k-points) to 3.2 min (144 atoms, 2 k-points) on 16 vCPUs (AMD EPYC), summing to 8.6 min.", "Together these used 26 vCPU-hours.", "These runs were for 4 cuts of its faces together."]}}